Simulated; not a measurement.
{"formula": "Cs3PdF6", "space_group": "P4/mnc", "property": "band gap", "method": {"name": "HSE06, without phonons or spin–orbit coupling", "program": "dft", "known_error": "In our one test on a magnet of a 4d or 5d metal HSE06's gap was about 2 eV wider than the measured one, and in 44 magnetic insulators of 3d metals it missed by 0.7 eV on average."}, "notes": ["Whether the gap is direct is judged in the zone of the magnetic cell, which is twice as large as the crystal's primitive cell and folds its bands.", "Excitations within a partly filled d shell can absorb light far below this gap.", "The remaining notes are on the crystal's structure and ground state.", "r²SCAN can choose the wrong magnetic order, or give one to a crystal that really has none."], "caution": "The crystal's structure or ground state is in some doubt; see the notes after the results.", "structure": {"cell": {"a": 6.526, "c": 10.14}, "sites": [["Cs", "2a", 0, 0, 0], ["Cs", "4d", 0, 0.5, 0.25], ["Pd", "2b", 0, 0, 0.5], ["F", "4e", 0, 0, 0.2821], ["F", "8h", 0.2265, 0.3744, 0]], "relaxed_in": "r²SCAN", "starting_structure": "a calculated one from the Alexandria database"}, "values": {"band_gap_eV": 2.92, "gap_type": "indirect", "least_direct_gap_eV": 2.95, "sizes_of_the_largest_moments_within_atomic_spheres_μB": {"Pd": 0.61, "F": 0.12}}, "ground_state": {"method": "r²SCAN", "program": "dft", "energy_above_hull_meV_per_atom": 21, "band_gap_eV": 1.17, "magnetic_order": "antiferromagnetic"}, "notes_on_the_results": {"notes": ["The remaining notes are on the crystal's structure and ground state.", "Learned potentials relaxed some other structures of this formula and put them higher, and DFT didn't calculate them, so one may still be lower."]}, "run_times": {"this_property": ["HSE06 single point with band energies (40 atoms, 16 k-points, bands at 3 k-points, spin-polarised): 1.8 min on 32 vCPUs (Intel Xeon)."]}}